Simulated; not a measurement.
{"material": "amorphous Ni₅₉Zr₃₄Cu₇", "nominal_atomic_percent": {"Cu": 7.0, "Ni": 59.0, "Zr": 34.0}, "how_its_cells_were_made": "The learned potential PET-MAD-S 1.6 cooled 6 melts of about 100 atoms (starting temperature 1800 to 2000 K) at 14 to 15 K/ps, with its pressure corrected to DFT's, to 45% of their starting temperature, and then to 300 K in a few ps. VASP, in r²SCAN at one k-point, without spin, then relaxed each glass's atoms and volume at 0 K. So fast a quench leaves more disorder than a real glass has, and the composition may really crystallise or unmix.", "cells": 6, "density": {"method": "The volume that VASP's r²SCAN gave after the learned potential's quench.", "known_error": "Against 31 measured amorphous metals it was 3% high on average, and its root-mean-square error in a change was 9%.", "g_per_cm3": 8.03}, "resistivity": {"method": "Calculated by the Kubo–Greenwood formula, in r²SCAN without spin, by our plane-wave PAW DFT code, at 500 eV on a shifted 3×3×3 mesh. The formula's delta function is broadened to a half-width of 0.1 eV at 1/e of its height. The cells' conductivities are averaged over the axes and then over the cells. The structure is VASP's relaxed one, with no thermal motion, so the temperature enters only by the Fermi function. Spin–orbit coupling, localisation beyond the cell, and a real sample's impurities, voids and surfaces are left out.", "known_error": "It narrowly missed our bar on 93 measured amorphous metals with under 40% of Mn, Fe and Co. It was about 10% low on average, and the root-mean-square error of the logarithm was 26% (32% among films), against 53% for one constant. By a split made afterwards, the 71 that are based on transition metals give 21% against 28%, with 83% of clearly different pairs in the right order, where our bar is 85%. All ten that measure over 300 µΩ cm came out at 0.4 to 0.7 of that. Only one of the 93 held nitrogen, and none was a boride or phosphide of an early transition metal.", "numerical_tests": "In tests on other cells, a 4×4×4 mesh moved seven resistivities by −2 to +7%. In PBEsol, 200 atoms moved three glasses' by about 1%, and raised a better conductor's by 19%. Our own sum on VASP's matrix elements agreed within 3% in three cells, in r²SCAN and PBEsol.", "at_300_k_microohm_cm": 169.0, "its_standard_error_over_the_cells": 2.0, "by_cell_microohm_cm": {"1": 179.0, "2": 171.0, "3": 166.0, "4": 166.0, "5": 167.0, "6": 164.0}, "at_other_broadenings_microohm_cm": {"0.05 eV": 173.0, "0.2 eV": 164.0, "0.4 eV": 163.0}, "notes_on_the_results": {"cautions": ["Among the checked alloys that were calculated at 100 to 200 µΩ cm, one constant did as well as this method (22%), so a small difference from another such alloy may not be real."]}}, "thermal_conductivity": {"method": "The electrons' part is from the same Kubo–Greenwood sums, in r²SCAN without spin, by our plane-wave PAW DFT code. The vibrations' part is by the harmonic theory of Allen and Feldman, in r²SCAN without spin, by our plane-wave PAW DFT code. That relaxed the atoms of cells 1 and 2 again, and found the force constants by perturbation theory, at 500 eV and Γ with the levels smeared by 0.2 eV. They were interpolated to 4×4×4 wavevectors, and the theory's delta function was given a standard deviation of 0.53 to 0.55 meV. The structure is frozen at every temperature. Anharmonicity and the long free paths of sound waves are left out.", "known_error": "It failed our check on 17 totals from laboratories, with a root-mean-square error of the logarithm of 44%, against 42% for a guess from one resistivity for all. Without one paper's three Fe–Sn films, whose values are indirect, those are 27 and 39%. By a split made afterwards, the seven non-magnetic ones, all bulk glasses of Zr or Pd, give 9 and 15%, but are too few to judge by. The electrons' part has the resistivity's error. In five non-magnetic glasses the vibrations' part was 0.4 to 0.8 of what the measured total leaves after the Wiedemann–Franz law. Only room temperature was compared.", "total_at_300_k_w_per_m_k": 5.07, "electrons_part_at_300_k_w_per_m_k": 4.35, "their_lorenz_number_v2_per_k2": 2.45e-08, "vibrations_part_at_300_k_w_per_m_k": 0.72, "total_by_temperature_w_per_m_k": {"100 K": 2.0, "150 K": 2.82, "200 K": 3.58, "250 K": 4.33, "300 K": 5.07, "400 K": 6.55, "500 K": 8.04, "600 K": 9.53}}, "thermopower": {"method": "The same Kubo–Greenwood sums, in r²SCAN without spin, by our plane-wave PAW DFT code.", "known_error": "It isn't converged in the mesh or the broadening, and halving or doubling that flipped its sign in about a third of 270 alloys. In three papers' nine glasses, eight of them based on Ca or Ga, its sign was right, and its root-mean-square error was 4 µV/K, against 6 for guessing zero. It didn't follow their changes with composition.", "at_300_k_microvolt_per_k": -0.8, "its_standard_error_over_the_cells": 0.7, "at_other_broadenings_microvolt_per_k": {"0.05 eV": -3.0, "0.2 eV": 0.5}}, "density_of_states": {"method": "Our sums over the same levels, in r²SCAN without spin, by our plane-wave PAW DFT code, each broadened by exp(−x²/s²) with s = 0.15 eV, and counting both spins.", "known_error": "It wasn't checked against measurements. A measured Sommerfeld coefficient is larger than the bare one, by the electrons' coupling to vibrations and spins.", "at_the_fermi_level_per_ev_and_atom": 0.7, "bare_sommerfeld_coefficient_mj_per_k2_and_mole_of_atoms": 1.6, "by_depth_below_the_fermi_level_per_ev_and_atom": {"0.5 eV": 0.85, "1 eV": 1.63, "1.5 eV": 2.21, "2 eV": 2.24, "2.5 eV": 2.28, "3 eV": 2.0, "3.5 eV": 1.66, "4 eV": 1.24, "4.5 eV": 0.65, "5 eV": 0.34, "5.5 eV": 0.22, "6 eV": 0.16, "6.5 eV": 0.1, "7 eV": 0.1, "7.5 eV": 0.05, "8 eV": 0.03}}, "thermodynamics": {"method": "Our harmonic sums over the modes of cells 1 and 2, in r²SCAN without spin, by our plane-wave PAW DFT code, at constant volume and with no part for electrons or spins.", "known_error": "They weren't checked against measurements. They leave out anharmonicity, expansion, the glass transition and the configurational entropy.", "heat_capacity_j_per_g_k": {"100 K": 0.229, "150 K": 0.287, "200 K": 0.314, "250 K": 0.328, "300 K": 0.336, "400 K": 0.345, "500 K": 0.348, "600 K": 0.351}, "vibrational_entropy_at_300_k_j_per_k_and_mole_of_atoms": 34.3, "zero_point_energy_mev_per_atom": 30.2}, "run_times": ["r²SCAN ground state and Kubo–Greenwood sums in our DFT code, 6 runs (96 to 101 atoms): 265 to 343 s each on 16 vCPUs (AMD EPYC).", "r²SCAN relaxation, perturbation theory and Allen–Feldman sums in our DFT code, 2 runs (96 to 101 atoms): 962 to 1,016 s each on 16 vCPUs (AMD EPYC)."]}